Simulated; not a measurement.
{"film": "hydrogenated amorphous silicon nitride (SiN:H) with 20% H", "guest": "Ta", "charge": "+1", "method": "Plane-wave PAW DFT in our DFT code, at Γ, in fixed periodic cells with one added atom of the guest. Many starts were proposed by a learned potential, and r²SCAN found every structure here, with a cutoff of 330 eV, coarse grids and a held total spin. Energies are single points at those structures, with a free spin and the program's search for lower electronic states, in r²SCAN, r²SCAN+rVV10 and PBEsol at 570 eV, and in HSE06 and DD-PBE0 at 510 eV. (The cutoffs are smooth, and the program's warnings quote their upper ends, 10% higher.) Another method may prefer another site, spin or path than r²SCAN's. DD-PBE0 is PBE0 with 1/ε∞ of exact exchange, here 0.28. A full shell with a wide gap was tested for a magnetic state only in r²SCAN. There is no spin–orbit coupling, and no thermal or zero-point term. A cell's highest filled and lowest empty Kohn–Sham levels are given where they lie at the guest, shifted for its images, which can put them outside the gap.", "cells": "The film is modelled by 5 periodic cells, with no surface, which were chosen from 12 for a low energy and a wide gap. Each was built from chosen groups, with no dangling bond, by Wooten, Winer and Weaire's bond switching on our own rough springs, at a chosen 2.5 g/cm³, so its chemistry is assumed, and a deposited film has more defects. The learned potential PET-MAD-S 1.6 then relaxed each, with or without a brief anneal, and kept whichever of 40 or more local disturbances lowered it, and r²SCAN+rVV10 relaxed it to zero stress. This record uses 4 of them. Once relaxed, the fourth has one twofold N.", "check_against_measurements": "This has only loose comparisons. r²SCAN's barrier of Cu⁺ is 31% over a tracer's 1.1 eV in a CVD nitride with 16% H (Gupta et al., Appl. Phys. Lett., 1992, where the charge is our assumption). Na⁺'s is nine times a fit to flat-band shifts, whose prefactor is too low for a hop in the bulk. In the method's main check, which it missed, singly charged ions' barriers in SiO₂ and As₂Se₃ were about a quarter too low.", "known_errors": "Cells' barriers scatter by a median 21% of their mean. A missed chain leaves a barrier too high, and a missed site too low. Searched twice as hard from another seed, 11 barriers under 2.8 eV moved by a mean of 7% (37% at worst). Higher ones are usually too high: 11 moved by a mean of 12% (39% at worst), mostly downwards. The RPA, at r²SCAN's structures, differed from 113 full shells' barriers by a mean of 4%, and VASP's r²SCAN from 14 barriers by 1%. In cells four times as large, 9 barriers at charge +1 moved by a mean of 1.4%, and 3 other saddles weren't found again. Real films have rarer and deeper traps, and other defects, than a few small cells do.", "film_alone": {"atoms_in_a_cell": {"Si": 44, "N": 62, "H": 26}, "density_g_per_cm3": 2.55, "r²SCAN_permittivity_at_Γ_as_a_median_of_three_cells": {"static": 6.71, "optical": 3.53}, "gap_at_Γ_eV": {"r²SCAN": 4.3, "r²SCAN+rVV10": 4.19, "PBEsol": 3.71, "HSE06": 5.17, "DD-PBE0": 6.19}, "flaws_summed_over_these_cells": {"N with 4 bonds": 1, "N with 2 bonds": 1}}, "definitions": "A cell's barrier is the highest top on the lowest chain of hops found that takes the guest from its lowest site to a site at least 10 Å away, and counts from the lowest site. The search, in r²SCAN, pulled the guest from the low sites in many directions, ran elastic bands between some of them, converged the saddles that mattered, and relaxed to both sides of each. The other methods were run only at the first site and r²SCAN's one or two highest tops, so they can miss their own highest. It's that atom's own barrier, with no field and no other defect. The charge is the whole cell's, and the barrier has no correction for its images. The film's strain energy is that of its atoms as they stand, with the guest taken away, over the untouched film. Its lasting change compares the last site with the first, each emptied and relaxed. Two of the film's atoms count as bonded up to 0.33 Å over their covalent radii's sum, unless both are Si, Ge, B or P and they share two or more N, O or C neighbours. A bond is listed as broken or made only if their distance also changes by over 0.5 Å, and a metal's contacts with metals, Si or Ge aren't listed.", "this_charge's_mean_energy_over_the_stablest_at_mid-gap_eV": {"r²SCAN": 0.15, "HSE06": 0.0}, "methods_spread_percent_of_r²SCAN's": 9, "methods_agree_on_the_cells'_order": false, "by_cell": {"cell 1": {"search": "22 paths that a learned potential proposed, 551 pulls (204 of them drawing together atoms of the film that had lost a bond) and 26 bands met 324 sites and 84 converged saddles, in 26,197 force calls, of which the last 7,314 gained little or nothing. It had gone on from a lower site that was found after it first ended.", "r²SCAN": {"lowest_site": {"film's_bonds_changed": {"broken": {"Si–N": 1, "N–H": 2}, "made": {"Si–H": 1}}, "neighbours_Å": "H 1.74, N 1.98, N 2.01, N 2.05, N 2.28, N 2.57, N 2.71, N 2.77", "guest's_Bader_charge_e": 2.49, "cell's_moment_μB": 0, "highest_filled_level": {"over_the_film's_valence_edge_eV": -0.41, "share_on_the_guest": 0.03}, "lowest_empty_level": {"over_the_film's_valence_edge_eV": 2.31, "share_on_the_guest": 0.5}, "film's_strain_energy_eV": 10.27, "atoms_within_3.6_Å_of_the_guest_xyz": "H -0.06 -1.62 0.64; N -1.37 0.32 1.40; N 1.68 -0.07 1.11; N -0.56 -1.18 -1.59; N -1.95 0.69 -0.95; N 1.93 -0.56 -1.60; Si -2.65 -0.28 0.40; N 1.22 2.05 -1.29; N 0.04 2.62 0.88; H 1.96 1.97 -0.56; Si 2.76 -0.74 -0.02; Si -1.81 -0.31 -2.33; Si -1.46 2.07 1.63; Si 0.82 -1.77 -2.33; Si 1.96 0.98 -2.46; Si 1.76 0.19 2.82; N -2.86 -1.85 -0.24; Si -2.30 2.39 -0.97; Si 0.37 3.44 -0.60"}, "highest_top": {"distance_from_the_lowest_site_Å": 2.6, "film's_bonds_changed_since_then": {"broken": {"Si–N": 2, "Si–H": 1}, "made": {"Si–H": 1, "Si–N": 1, "N–H": 2}}, "neighbours_Å": "N 1.96, N 2.00, H 2.01, N 2.13, N 2.45, N 2.47, N 2.60, N 2.69", "guest's_Bader_charge_e": 2.34, "cell's_moment_μB": 0, "highest_filled_level": {"over_the_film's_valence_edge_eV": 0.67, "share_on_the_guest": 0.21}, "lowest_empty_level": {"over_the_film's_valence_edge_eV": 2.36, "share_on_the_guest": 0.44}, "film's_strain_energy_eV": 12.81, "atoms_within_3.6_Å_of_the_guest_xyz": "N -0.88 -0.40 1.70; N 1.76 -0.08 0.94; H -1.80 -0.52 0.73; N -0.81 -0.73 -1.83; N 0.52 -2.37 0.37; N -1.12 1.92 -1.07; Si -1.25 -2.11 0.85; N 0.51 2.24 1.22; Si -0.73 0.81 -2.46; N 0.95 1.16 -2.24; H -0.29 2.52 -1.09; Si 1.61 1.13 2.12; H 1.64 0.47 -2.52; Si 3.04 -1.19 0.72; Si -0.76 0.07 3.36; Si 1.62 -2.90 -0.97; Si -1.86 -2.00 -2.30"}, "hops": [{"top_eV": 2.33, "neighbours_at_the_top_Å": "H 1.73, N 1.99, N 2.07, N 2.14, N 2.37, N 2.68, N 2.74", "next_site_eV": 0.39, "neighbours_there_Å": "H 1.73, H 1.77, N 2.02, N 2.08, N 2.13, N 2.27, N 2.62, N 2.94", "guest_moves_Å": 0.3, "film's_largest_move_Å": 4.0, "lesser_sites_passed": 1}, {"top_eV": 4.82, "neighbours_at_the_top_Å": "N 1.87, H 1.97, N 2.06, N 2.22, N 2.27, N 2.62, N 2.96, N 3.01", "next_site_eV": 2.6, "neighbours_there_Å": "N 1.88, N 1.97, N 2.09, N 2.33, N 2.53, N 2.59, N 2.60", "guest_moves_Å": 2.6, "film's_largest_move_Å": 2.0, "lesser_sites_passed": 7}, {"top_eV": 4.84, "neighbours_at_the_top_Å": "N 1.96, N 2.00, H 2.01, N 2.13, N 2.45, N 2.47, N 2.60, N 2.69", "next_site_eV": 1.15, "neighbours_there_Å": "H 1.79, N 1.91, N 2.22, N 2.23, N 2.32, Si 2.66", "guest_moves_Å": 2.5, "film's_largest_move_Å": 2.2, "lesser_sites_passed": 4}, {"top_eV": 2.72, "neighbours_at_the_top_Å": "H 1.77, N 2.01, N 2.35, N 2.69, N 2.75", "next_site_eV": 1.9, "neighbours_there_Å": "H 1.75, N 2.13, N 2.14, N 2.15, N 2.29, H 2.36, Si 2.48, N 2.82", "guest_moves_Å": 3.2, "film's_largest_move_Å": 1.4, "lesser_sites_passed": 4}, {"top_eV": 3.88, "neighbours_at_the_top_Å": "H 1.93, N 2.06, N 2.12, H 2.27, N 2.27, Si 2.40", "next_site_eV": 1.57, "neighbours_there_Å": "H 1.74, N 1.95, N 2.23, Si 2.40, N 2.76, N 2.97", "guest_moves_Å": 0.8, "film's_largest_move_Å": 3.0}, {"top_eV": 3.14, "neighbours_at_the_top_Å": "H 1.72, N 1.91, Si 2.59, Si 2.64", "next_site_eV": 1.6, "neighbours_there_Å": "H 1.73, N 1.95, H 2.20, N 2.54, Si 2.61, Si 2.63", "guest_moves_Å": 2.5, "film's_largest_move_Å": 1.0, "lesser_sites_passed": 2}], "film's_bonds_changed_at_the_end": {"broken": {"Si–H": 2, "Si–N": 1}, "made": {"Si–N": 1, "N–H": 2}}, "lasting_change_in_the_film_eV": -1.64}}, "cell 2": {"search": "10 paths that a learned potential proposed, 594 pulls (224 of them drawing together atoms of the film that had lost a bond) and 23 bands met 439 sites and 67 converged saddles, in 32,351 force calls, of which the last 7,450 gained little or nothing.", "r²SCAN": {"lowest_site": {"film's_bonds_changed": {"broken": {"N–H": 2}}, "neighbours_Å": "H 1.73, H 1.73, N 2.03, N 2.04, N 2.25, N 2.46, N 2.76, N 2.88", "guest's_Bader_charge_e": 2.39, "cell's_moment_μB": 0, "lowest_empty_level": {"over_the_film's_valence_edge_eV": 2.34, "share_on_the_guest": 0.46}, "film's_strain_energy_eV": 10.01, "atoms_within_3.6_Å_of_the_guest_xyz": "H -0.08 0.17 -1.72; H -1.48 -0.45 -0.77; N 0.80 -1.86 -0.14; N -1.10 1.30 1.13; N 1.03 1.95 -0.44; N 0.69 -0.06 2.36; N 2.61 -0.02 -0.89; N -1.21 -2.11 1.54; Si -0.10 1.54 2.52; Si 2.50 -1.64 -0.31; H -1.87 0.59 -2.34; Si -0.31 -3.05 0.36; Si 2.77 1.42 0.01; H -2.90 -1.27 -0.15; H -2.39 0.18 2.07; H 2.56 0.07 -1.91; Si -0.06 -1.64 2.83; Si 0.96 2.25 -2.20; H 0.93 1.09 -3.10; Si 2.46 -0.21 2.42; Si -2.01 2.73 0.76; Si 0.66 3.38 0.53; N 3.07 -1.36 1.29"}, "highest_top": {"distance_from_the_lowest_site_Å": 9.7, "film's_bonds_changed_since_then": {"broken": {"Si–H": 1, "N–H": 1}, "made": {"N–H": 2}}, "neighbours_Å": "H 1.67, H 1.73, N 2.14, N 2.29, N 2.37, Si 2.56", "guest's_Bader_charge_e": 2.03, "cell's_moment_μB": 0, "lowest_empty_level": {"over_the_film's_valence_edge_eV": 1.34, "share_on_the_guest": 0.61}, "film's_strain_energy_eV": 11.01, "atoms_within_3.6_Å_of_the_guest_xyz": "H 1.53 0.52 0.43; H -0.52 -1.60 0.39; N 0.45 -0.10 2.09; N 1.65 -1.41 -0.73; N 1.16 1.18 -1.69; H -0.55 -0.16 2.37; Si -0.81 2.22 0.99; H 1.15 -1.95 -1.47; Si 2.46 0.00 -1.41; H -2.42 -1.62 -0.76; N 0.72 2.94 0.68; N -1.18 0.67 -2.92; Si 1.19 2.88 -0.93; N -2.08 -1.90 -1.68; Si 0.60 -1.82 2.74; N -0.73 2.03 2.72; Si 0.85 1.37 3.13; Si 0.44 1.09 -3.36; N 3.50 0.68 -0.28; Si 2.40 -2.66 0.27"}, "hops": [{"top_eV": 4.38, "top_is": "the highest point of a pull or a band, as no saddle converged", "neighbours_at_the_top_Å": "N 1.93, N 2.26, N 2.35, N 2.46, N 2.47, Si 2.74, N 2.82", "next_site_eV": 2.19, "neighbours_there_Å": "H 1.70, H 1.73, N 1.95, N 2.27, N 2.27, N 2.66, N 2.66", "guest_moves_Å": 2.1, "film's_largest_move_Å": 1.9, "lesser_sites_passed": 2}, {"top_eV": 5.28, "top_is": "the highest point of a pull or a band, as no saddle converged", "neighbours_at_the_top_Å": "H 1.71, H 1.75, N 2.03, N 2.09, N 2.13, N 2.13", "next_site_eV": 2.59, "neighbours_there_Å": "H 1.75, H 1.80, N 2.04, N 2.12, N 2.16, N 2.35, N 2.39", "guest_moves_Å": 1.5, "film's_largest_move_Å": 3.2}, {"top_eV": 5.62, "top_is": "the highest point of a pull or a band, as no saddle converged", "neighbours_at_the_top_Å": "H 1.80, N 2.04, H 2.07, N 2.07, N 2.18, N 2.29", "next_site_eV": 3.05, "neighbours_there_Å": "N 1.97, N 2.25, N 2.36, N 2.42, N 2.45, N 2.54", "guest_moves_Å": 3.0, "film's_largest_move_Å": 2.1, "lesser_sites_passed": 2}, {"top_eV": 4.8, "top_is": "the highest point of a pull or a band, as no saddle converged", "neighbours_at_the_top_Å": "N 1.91, N 2.28, N 2.43, N 2.58, N 2.60", "next_site_eV": 2.49, "neighbours_there_Å": "H 1.73, N 2.23, N 2.24, N 2.31, N 2.44, N 2.44, Si 2.62, N 2.82", "guest_moves_Å": 1.8, "film's_largest_move_Å": 3.4, "lesser_sites_passed": 4}, {"top_eV": 5.47, "top_is": "the highest point of a pull or a band, as no saddle converged", "neighbours_at_the_top_Å": "H 1.70, N 2.08, N 2.12, N 2.40, N 2.40, N 2.67, N 2.67, Si 2.85", "next_site_eV": 2.81, "neighbours_there_Å": "H 1.73, N 1.91, N 2.24, N 2.31, N 2.48, Si 2.55, N 2.60, N 2.92", "guest_moves_Å": 1.1, "film's_largest_move_Å": 1.2}, {"neighbours_at_the_top_Å": "H 1.67, H 1.73, N 2.14, N 2.29, N 2.37, Si 2.56", "next_site_eV": 4.04, "neighbours_there_Å": "H 1.71, H 1.74, N 2.29, N 2.33, N 2.36, N 2.43", "guest_moves_Å": 5.7, "film's_largest_move_Å": 5.4, "lesser_sites_passed": 4}], "film's_bonds_changed_at_the_end": {"broken": {"Si–H": 1, "N–H": 1}, "made": {"N–H": 2}}, "lasting_change_in_the_film_eV": -3.59}}, "cell 3": {"search": "7 paths that a learned potential proposed, 362 pulls (147 of them drawing together atoms of the film that had lost a bond) and 16 bands met 258 sites and 55 converged saddles, in 20,723 force calls, of which the last 7,601 gained little or nothing.", "r²SCAN": {"lowest_site": {"film's_bonds_changed": {"broken": {"N–H": 2}}, "neighbours_Å": "H 1.75, H 1.75, N 2.04, N 2.10, N 2.28, N 2.38, N 2.42", "guest's_Bader_charge_e": 2.44, "cell's_moment_μB": 0, "lowest_empty_level": {"over_the_film's_valence_edge_eV": 1.99, "share_on_the_guest": 0.57}, "film's_strain_energy_eV": 10.04, "atoms_within_3.6_Å_of_the_guest_xyz": "H -1.10 -0.89 1.04; H 0.75 -1.46 0.62; N 0.88 1.82 -0.25; N -1.35 1.49 0.61; N 0.92 0.44 2.04; N 1.36 -0.44 -1.90; N -0.83 -1.87 -1.29; H 1.60 -0.34 2.03; H -0.53 -2.55 -0.58; Si -0.47 2.91 0.04; Si 2.56 1.63 -0.26; Si 0.34 -1.70 -2.65; N 3.32 0.03 0.00; Si -2.05 1.48 2.16; Si 1.44 1.10 -2.79; Si -0.15 -0.25 3.33; N -0.28 1.45 -3.10; Si 3.11 -0.73 -1.51; N -1.84 -0.04 3.04"}, "highest_top": {"distance_from_the_lowest_site_Å": 8.1, "film's_bonds_changed_since_then": {"broken": {"Si–N": 2}, "made": {"Si–H": 1, "Si–N": 2, "N–H": 1}}, "neighbours_Å": "H 1.74, N 1.89, N 2.06, N 2.15, Si 2.52, N 2.71", "guest's_Bader_charge_e": 2.23, "cell's_moment_μB": 0, "highest_filled_level": {"over_the_film's_valence_edge_eV": -0.02, "share_on_the_guest": 0.2}, "lowest_empty_level": {"over_the_film's_valence_edge_eV": 1.92, "share_on_the_guest": 0.57}, "film's_strain_energy_eV": 11.14, "atoms_within_3.6_Å_of_the_guest_xyz": "H 1.33 -0.86 -0.73; N -0.16 0.77 -1.71; N -0.74 -0.73 1.78; N 1.67 0.27 1.33; Si -2.40 -0.55 -0.54; H 1.92 1.24 1.08; Si 0.50 0.14 2.60; H -2.20 0.84 1.32; N -0.06 1.85 1.98; N -2.63 0.87 0.40; Si -1.15 -0.29 -2.62; N -0.42 -1.94 -2.32; N 0.79 -3.01 0.09; Si 1.14 -2.49 -1.60; H -1.86 2.53 -0.51; Si -0.02 2.55 -1.94; H 1.35 2.65 -1.42; H 3.36 -0.56 -0.79; N -2.77 -0.01 -2.16; Si 3.22 -0.33 1.51; Si -2.06 -0.84 2.81; H 2.26 -1.72 -2.19"}, "hops": [{"top_eV": 4.38, "neighbours_at_the_top_Å": "H 1.74, H 1.77, N 2.11, N 2.20, N 2.33", "next_site_eV": 2.52, "neighbours_there_Å": "H 1.75, H 1.77, N 1.98, N 2.25, N 2.27, Si 2.46", "guest_moves_Å": 5.8, "film's_largest_move_Å": 4.7, "lesser_sites_passed": 5}, {"top_eV": 4.28, "neighbours_at_the_top_Å": "H 1.77, N 2.09, N 2.15, N 2.21, Si 2.33, H 2.39, N 2.43, N 2.85", "next_site_eV": 1.04, "neighbours_there_Å": "H 1.76, N 1.96, N 2.07, N 2.10, N 2.33, Si 2.50, N 2.73", "guest_moves_Å": 1.9, "film's_largest_move_Å": 1.9, "lesser_sites_passed": 1}, {"top_eV": 4.38, "top_is": "the highest point of a pull or a band, as no saddle converged", "neighbours_at_the_top_Å": "H 1.88, N 1.96, N 1.98, N 2.35, N 2.37, N 2.59, N 2.62, Si 2.67", "next_site_eV": 0.81, "neighbours_there_Å": "N 1.99, H 2.04, H 2.05, N 2.06, N 2.13, N 2.30, N 2.31, Si 2.54", "guest_moves_Å": 0.8, "film's_largest_move_Å": 2.4, "lesser_sites_passed": 3}, {"top_eV": 4.41, "neighbours_at_the_top_Å": "H 1.74, N 1.89, N 2.06, N 2.15, Si 2.52, N 2.71", "next_site_eV": 2.13, "neighbours_there_Å": "N 1.88, N 1.98, H 2.05, N 2.11, N 2.17, Si 2.47", "guest_moves_Å": 3.5, "film's_largest_move_Å": 2.9, "lesser_sites_passed": 5}, {"top_eV": 3.94, "neighbours_at_the_top_Å": "N 1.95, N 2.07, N 2.13, N 2.15, Si 2.40, N 2.73, N 2.88", "next_site_eV": 0.78, "neighbours_there_Å": "N 1.93, N 1.98, N 2.08, N 2.16, N 2.26, N 2.85", "guest_moves_Å": 1.5, "film's_largest_move_Å": 2.3}, {"top_eV": 3.56, "top_is": "a site with next to no barrier beside it", "neighbours_at_the_top_Å": "N 2.06, N 2.10, N 2.24, N 2.26, N 2.33, N 2.35, Si 2.37, N 2.40", "next_site_eV": 3.56, "neighbours_there_Å": "N 2.06, N 2.10, N 2.24, N 2.26, N 2.33, N 2.35, Si 2.37, N 2.40", "guest_moves_Å": 0.8, "film's_largest_move_Å": 2.2}], "film's_bonds_changed_at_the_end": {"broken": {"Si–N": 2, "Si–H": 1}, "made": {"Si–N": 3, "Si–H": 2, "N–H": 1}}, "lasting_change_in_the_film_eV": -3.77}}, "cell 4": {"search": "7 paths that a learned potential proposed, 1280 pulls (538 of them drawing together atoms of the film that had lost a bond) and 24 bands met 670 sites and 110 converged saddles, in 63,975 force calls, of which the last 12,987 gained little or nothing.", "r²SCAN": {"lowest_site": {"film's_bonds_changed": {"broken": {"Si–N": 4, "Si–H": 1}, "made": {"Si–Si": 1, "Si–N": 2}}, "neighbours_Å": "H 1.74, N 1.80, N 2.27, N 2.35, N 2.42, N 2.82", "cell's_moment_μB": 0, "highest_filled_level": {"over_the_film's_valence_edge_eV": -0.0, "share_on_the_guest": 0.31}, "lowest_empty_level": {"over_the_film's_valence_edge_eV": 2.64, "share_on_the_guest": 0.48}, "film's_strain_energy_eV": 6.75, "atoms_within_3.6_Å_of_the_guest_xyz": "H 1.58 0.73 0.14; N -0.56 1.09 -1.32; N -1.59 -1.05 1.23; N 0.85 -1.70 1.38; N 0.53 0.92 2.17; Si 2.07 -0.54 -1.50; H -2.38 -1.05 0.57; Si -0.65 -2.51 1.06; N -0.75 -2.62 -0.71; H 1.75 -2.07 1.12; Si 0.92 -0.70 2.79; Si -0.18 2.56 -2.10; Si 2.00 1.96 1.92; N 2.33 -2.32 -1.24"}, "highest_top": {"distance_from_the_lowest_site_Å": 4.9, "film's_bonds_changed_since_then": {"broken": {"Si–N": 2}, "made": {"Si–N": 1, "Si–H": 1}}, "neighbours_Å": "N 2.02, N 2.09, N 2.20, N 2.43, N 2.67, N 2.79", "cell's_moment_μB": 0.0, "guest's_Hirshfeld_moment_μB": 0.04, "highest_filled_level": {"over_the_film's_valence_edge_eV": 0.8, "share_on_the_guest": 0.61}, "lowest_empty_level": {"over_the_film's_valence_edge_eV": 2.25, "share_on_the_guest": 0.55}, "film's_strain_energy_eV": 6.23, "atoms_within_3.6_Å_of_the_guest_xyz": "N -0.84 -1.64 -0.81; N -1.48 -0.12 1.46; N 1.02 0.60 1.85; N 2.17 1.02 -0.39; H -1.41 -1.23 -1.57; N 1.94 -1.67 -0.75; Si -0.22 -0.45 2.68; N 0.95 -0.14 -2.62; Si 2.33 -0.19 -1.65; Si 0.57 -2.53 -1.43; Si 2.65 0.51 1.25; N -1.06 2.62 1.70; Si -2.30 1.42 1.95; Si 0.22 2.04 2.66; Si -2.26 -2.36 0.81"}, "hops": [{"top_eV": 3.15, "top_is": "the highest point of a pull or a band, as no saddle converged", "neighbours_at_the_top_Å": "N 1.96, N 2.17, N 2.34, N 2.40, Si 2.56", "next_site_eV": 0.31, "neighbours_there_Å": "H 1.76, N 1.80, N 2.29, N 2.39, N 2.42, N 2.96", "guest_moves_Å": 0.6, "film's_largest_move_Å": 3.0, "lesser_sites_passed": 4}, {"top_eV": 3.35, "top_is": "the highest point of a pull or a band, as no saddle converged", "neighbours_at_the_top_Å": "H 1.74, H 1.75, N 2.11, N 2.14, Si 2.32, N 2.90", "next_site_eV": 1.0, "neighbours_there_Å": "H 1.75, N 1.95, N 2.00, N 2.46, N 2.64", "guest_moves_Å": 1.9, "film's_largest_move_Å": 3.8, "lesser_sites_passed": 4}, {"neighbours_at_the_top_Å": "N 2.02, N 2.09, N 2.20, N 2.43, N 2.67, N 2.79", "next_site_eV": 1.03, "neighbours_there_Å": "H 1.75, N 1.93, N 2.01", "guest_moves_Å": 5.4, "film's_largest_move_Å": 4.2, "lesser_sites_passed": 12}, {"top_eV": 3.65, "top_is": "the highest point of a pull or a band, as no saddle converged", "neighbours_at_the_top_Å": "H 1.75, H 1.98, N 2.29, N 2.35, N 2.36, N 2.40", "next_site_eV": 1.98, "neighbours_there_Å": "H 1.79, N 2.26, N 2.32, N 2.44, N 2.49, Si 2.51", "guest_moves_Å": 3.0, "film's_largest_move_Å": 2.4, "lesser_sites_passed": 1}, {"top_eV": 3.76, "top_is": "the highest point of a pull or a band, as no saddle converged", "neighbours_at_the_top_Å": "H 1.67, N 2.14, Si 2.26, N 2.44, N 2.47, Si 2.52, N 2.81, N 2.88", "next_site_eV": 1.01, "neighbours_there_Å": "H 1.76, N 1.95, N 2.35, N 2.38, N 2.63, N 2.87", "guest_moves_Å": 2.6, "film's_largest_move_Å": 1.2, "lesser_sites_passed": 3}, {"top_eV": 2.23, "neighbours_at_the_top_Å": "H 1.80, N 2.27, N 2.34, N 2.53, N 2.74, N 2.87", "next_site_eV": 1.15, "neighbours_there_Å": "H 1.98, N 2.02, Si 2.33, N 2.40, N 2.51, N 2.56", "guest_moves_Å": 1.5, "film's_largest_move_Å": 1.4, "lesser_sites_passed": 3}], "film's_bonds_changed_at_the_end": {"broken": {"Si–N": 1, "Si–H": 1, "N–H": 1}, "made": {"Si–N": 2, "Si–H": 1, "N–H": 2}}, "lasting_change_in_the_film_eV": 0.0}}}, "doubts": ["Some of these results are doubtful; see the notes after them."], "notes_on_the_results": {"doubts": ["In cell 1 the guest leaves the film damaged, so a lower way probably exists, which may be a collective one.", "In the single step over the highest top in cell 1, one of the film's atoms moves 2.4 Å, and the guest only 0.2 Å. That may be what frees the guest, or a lower chain may avoid it.", "In cell 4 the guest leaves the film damaged, so a lower way probably exists, which may be a collective one.", "In the single step over the highest top in cell 4, one of the film's atoms moves 2.2 Å, and the guest only 0.2 Å. That may be what frees the guest, or a lower chain may avoid it."]}, "run_times": ["further relaxations at one charge, in r²SCAN at the searches' cutoff, in our DFT code, 4 runs (133 atoms): 82 to 120 s each on one H100.", "a stretch of the search for hops, in r²SCAN at the searches' cutoff, in our DFT code, 12 runs (133 atoms): 389 to 4,218 s each on one H100.", "searches for saddles and their ends with a learned potential, and not DFT, 10 runs (133 atoms): 348 to 755 s each on one shared H100.", "saddles from proposed paths, in r²SCAN at the searches' cutoff, in our DFT code, 5 runs (133 atoms): 181 to 323 s each on one H100.", "bands that could complete a lower chain, in r²SCAN at the searches' cutoff, in our DFT code, 3 runs (133 atoms): 58 to 62 s each on one H100.", "relaxations of the film with the guest taken out, in r²SCAN at the searches' cutoff, in our DFT code, 5 runs (132 atoms): 264 to 529 s each on 4 vCPUs (AMD EPYC 9755).", "single points in r²SCAN, with the search for lower states, in our DFT code, 17 runs (132 to 133 atoms): 45 to 1,124 s each on 8 vCPUs (AMD EPYC 9755, Intel Xeon 6975P-C).", "single points in r²SCAN, then r²SCAN+rVV10, then PBEsol, with the search for lower states, in our DFT code, 11 runs (133 atoms): 136 to 743 s each on 8 vCPUs (AMD EPYC 9755).", "single points in HSE06, then DD-PBE0, with the search for lower states, in our DFT code, 11 runs (133 atoms): 26 to 70 s each on one H100."]}